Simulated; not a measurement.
{"material": "amorphous Si₆₈B₃₂ oxynitride with 50% N", "nominal_atomic_percent": {"B": 12.94, "N": 29.77, "O": 29.77, "Si": 27.51}, "how_its_cells_were_made": "The learned potential PET-MAD-S 1.6 cooled 6 melts of about 100 atoms (starting temperature 3900 to 4400 K) at 110 to 120 K/ps, with its pressure corrected to DFT's, to 45% of their starting temperature, and then to 300 K in a few ps. VASP, in r²SCAN+rVV10 without spin, then relaxed each glass's atoms and volume at 0 K. Springs kept the hot anions from pairing. So fast a quench leaves more disorder than a real glass has, and the composition may really crystallise or unmix.", "caution": "Some of these results are doubtful; see the notes after them.", "cells": 6, "density": {"method": "The volume that VASP's r²SCAN+rVV10 gave after the learned potential's quench.", "known_error": "It was 4% from the measured density (root mean square) in 45 oxide glasses and dense films.", "g_per_cm3": 2.44}, "thermal_conductivity": {"method": "Calculated by the harmonic theory of Allen and Feldman, in r²SCAN+rVV10 without spin, by our plane-wave PAW DFT code. That relaxed each cell's atoms again at its volume, to 0.003 eV/Å, and found its force constants by perturbation theory, at 500 eV and Γ. They were interpolated to 4×4×4 wavevectors, with the long-ranged forces of the Born charges. Those forces are left out in cell 4, where the filled and empty levels at that k-point, which may be a defect's, lie within 0.5 eV, and the levels there are smeared by 0.05 eV. A mode's diffusivity sums its couplings to the others by the heat flux, and we gave that sum's delta function a Gaussian's standard deviation of 1.7 to 1.9 meV, which is four spacings of the lower half of the modes. The modes have Bose–Einstein statistics, and the structure is frozen at every temperature. Anharmonicity, the long free paths of sound waves, any electrons' heat and a film's interfaces are left out.", "known_error": "It usually reads low, and it failed its check on films. For about 55 bulk oxide glasses at room temperature, it gave a median 0.8 of the measured value, and 0.65 to 1.1 for eight in ten. About a quarter of those were measured as diffusivities, which we multiplied by our own heat capacities. For 19 oxide and nitride films the median was 0.8 too, but that range was 0.5 to 1.6, and it predicted the changes between one laboratory's films no better than assuming none. In–Zn and In–Ga–Zn oxides read 0.45 to 0.75, and no oxide of Hf or Zr could be checked. Other temperatures are nearly unchecked, and the cold values can be much lower still, as Si₃N₄'s was at 100 K.", "numerical_tests": "In tests on three to fourteen oxide cells each, other k-points, a higher cutoff or HSE06 moved the value at 300 K by under 2%. Twice the atoms moved Al₂O₃'s by 2%, and SiO₂'s by −1 ± 8%. VASP's force constants, with our own sum, agreed within 3% in two cells.", "at_300_k_w_per_m_k": 0.97, "its_standard_error_over_the_cells": 0.01, "by_cell_at_300_k_w_per_m_k": {"1": 0.955, "2": 0.995, "3": 0.951, "4": 0.938, "5": 1.02, "6": 0.959}, "thermal_diffusivity_at_300_k_mm2_per_s": 0.53, "by_temperature_w_per_m_k": {"100 K": 0.396, "150 K": 0.604, "200 K": 0.761, "250 K": 0.879, "300 K": 0.97, "400 K": 1.09, "500 K": 1.17, "600 K": 1.22}}, "minimum_thermal_conductivity": {"method": "Cahill and Pohl's formula, for comparison, with the speeds of sound from Voigt's averages of VASP's r²SCAN+rVV10 elastic constants. For those a learned potential proposed how the ions follow a strain.", "known_error": "For about 75 oxides and nitrides, the value at 300 K was a median 1.0 times the measured one, and 0.7 to 1.6 for eight in ten. Such cells' Young's moduli average about a fifth under the measured ones, so the speeds are probably a tenth low.", "longitudinal_and_transverse_speeds_km_per_s": [7.85, 4.47], "at_300_k_w_per_m_k": 1.3, "at_high_temperature_w_per_m_k": 1.8}, "thermodynamics": {"method": "Our harmonic sums over the same r²SCAN+rVV10 modes of our DFT code, at constant volume.", "known_error": "They weren't checked against measurements. They leave out anharmonicity, expansion, the glass transition and the configurational entropy.", "heat_capacity_j_per_g_k": {"100 K": 0.219, "150 K": 0.375, "200 K": 0.517, "250 K": 0.641, "300 K": 0.749, "400 K": 0.916, "500 K": 1.03, "600 K": 1.11}, "vibrational_entropy_at_300_k_j_per_k_and_mole_of_atoms": 11.2, "zero_point_energy_mev_per_atom": 117.0}, "vibrations": {"method": "Our sums over the same harmonic r²SCAN+rVV10 modes and Allen–Feldman diffusivities of our DFT code, with the cells pooled. A participation ratio is 1 where all atoms share a mode's energy equally.", "known_error": "They weren't checked against measurements. In four cells of various glasses, VASP's wavenumbers agreed within about 5 cm⁻¹ (root mean square). So small a cell describes the lowest band poorly, and overstates a localised mode's participation ratio.", "columns": ["per cent of the modes", "their mean diffusivity in mm²/s", "per cent of the conductivity at 300 K", "their mean participation ratio at Γ", "per cent of the infrared intensity at Γ, by the Born charges of cells 1, 2, 3, 5 and 6"], "by_wavenumber_per_cm": {"0 to 200": [11.9, 0.827, 33.1, 0.41, 0.2], "200 to 400": [22.6, 0.606, 40.2, 0.45, 3.2], "400 to 600": [18.0, 0.405, 16.6, 0.41, 8.4], "600 to 800": [15.3, 0.283, 6.5, 0.31, 11.0], "800 to 1000": [13.7, 0.187, 2.3, 0.21, 29.4], "1000 to 1200": [10.5, 0.184, 1.0, 0.15, 24.1], "1200 to 1400": [5.2, 0.163, 0.2, 0.09, 14.1], "1400 to 1600": [1.8, 0.103, 0.0, 0.05, 4.7], "1600 to 1800": [0.1, 0.042, 0.0, 0.02, 0.9], "1800 to 2000": [0.5, 0.056, 0.0, 0.02, 3.1], "2000 to 2200": [0.2, 0.013, 0.0, 0.02, 0.8]}}, "dielectric_response": {"method": "Perturbation theory in r²SCAN+rVV10 by our DFT code, on a shifted 2×2×2 mesh, with the ions' part from the harmonic modes at Γ. One soft mode can dominate that part in a cell, so these are medians over cells 1, 2, 3, 5 and 6.", "known_error": "These weren't themselves checked against measurements. In 356 oxide cells both constants were a median 2% above those of a method in VASP, whose static constant erred by about 25% against measured oxides. That one was 1.6 to 1.8 times too high for five of nine films with much La or Zr, and only 0.4 to 0.6 of the four highest measured constants, those of Nb₂O₅, SrTa₂O₆, LaLuO₃ and a bismuth borate.", "electronic_dielectric_constant": 2.95, "static_dielectric_constant": 5.45, "mean_born_charges_e": {"B": 2.06, "N": -2.09, "O": -1.78, "Si": 3.25}}, "notes_on_the_results": {"caution": ["In these cells, as last relaxed in r²SCAN+rVV10 by our DFT code, boron has only two neighbours within 2 Å at 13 of 78 sites. The learned potential's fast quench often leaves such atoms, which a real glass needn't have. In r²SCAN+rVV10, cells with them typically have a harmonic mode at 1,800 to 2,100 cm⁻¹, which cells without them lack."]}, "run_times": ["r²SCAN+rVV10 relaxation, perturbation theory with a field and Allen–Feldman sums in our DFT code, 5 runs (99 to 101 atoms): 328 to 383 s each on 16 vCPUs (AMD EPYC).", "r²SCAN+rVV10 relaxation, perturbation theory and Allen–Feldman sums in our DFT code (104 atoms): 427 s on 16 vCPUs (AMD EPYC)."]}